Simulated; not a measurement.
{"formula": "Rb5LiO2Te", "space_group": "P4/mmm", "property": "relaxed structure and formation energy", "method": {"name": "r²SCAN+rVV10", "program": "dft"}, "notes": ["A learned potential took the relaxation's first steps, and DFT finished it. No distortion of lower symmetry was looked for, except any that an order of spins or orbitals brings, so the crystal may be unstable against one.", "The values with spin–orbit coupling rest on a further run, with no atom moved. All the others leave it out.", "The hull is built from a list of measured and predicted phases of these elements, in the same method. Most of those were relaxed by a learned potential and then loosely by DFT, which in a few left the potential's cell as it was.", "A label such as Rb1 counts that element's sites, in the structure's order.", "The formation energy is relative to bcc Rb, bcc Li, O₂ molecules and trigonal Te.", "Our list of phases has no other structure of this formula, so none was compared.", "Without spin–orbit coupling, a narrow gap in r²SCAN+rVV10 of a compound of Sb, Te, Hg or Tl can be too wide as well as too narrow."], "values": {"formation_energy_eV_per_atom": -1.277, "energy_above_hull_meV_per_atom": 41, "cohesive_energy_eV_per_atom": 2.83, "band_gap_eV": 1.02, "gap_is_direct": true, "least_direct_gap_eV": 1.02, "density_g_per_cm3": 3.41, "volume_Å3_per_atom": 32.14, "magnetic_order": "none", "formation_energy_with_spin_orbit_eV_per_atom": -1.275, "band_gap_with_spin_orbit_eV": 1.02, "least_direct_gap_with_spin_orbit_eV": 1.02, "dimensions_of_bonding": 3, "is_polar": false, "nearest_neighbours_Å": {"Li–O": 1.77, "Rb–O": 2.81, "Rb–Te": 3.71}, "neighbours": {"Rb1": "2 O at 2.95 Å (180° apart), 8 Rb at 3.71 Å and 4 Te at 3.92 Å [RbO₂Te₄ octahedron]", "Rb2": "2 O at 2.81 Å (161° apart), 2 Li at 3.56 Å, 2 Rb at 3.71 Å and 2 Te at 3.71 Å", "Li": "2 O at 1.77 Å (180° apart)", "O": "1 Li at 1.77 Å and 5 Rb (4 at 2.81 and 1 at 2.95 Å) [OLiRb₅ octahedron, angles 80 to 100°]", "Te": "12 Rb (8 at 3.71 and 4 at 3.92 Å) [TeRb₁₂ cuboctahedron]"}, "lowest_mixture_of_other_formulas": [{"formula": "Rb6OTe2", "space_group": "P-3m1", "share_of_atoms": 0.5, "formation_energy_eV_per_atom": -1.215, "structure_is_from": "Alexandria"}, {"formula": "RbLiO", "space_group": "Cmce", "share_of_atoms": 0.333, "formation_energy_eV_per_atom": -1.569, "structure_is_by_analogy": true}, {"formula": "Rb2O", "space_group": "Fm-3m", "share_of_atoms": 0.167, "formation_energy_eV_per_atom": -1.123, "structure_is_from": "the Materials Project"}], "energy_above_that_mixture_meV_per_atom": 41}, "structure": {"cell": {"a": 5.541, "c": 9.422}, "sites": [["Rb", "1a", 0, 0, 0], ["Rb", "4i", 0, 0.5, 0.2624], ["Li", "1b", 0, 0, 0.5], ["O", "2g", 0, 0, 0.3127], ["Te", "1c", 0.5, 0.5, 0]], "relaxed_in": "r²SCAN+rVV10", "before_relaxation": {"source": "a calculated one from the Alexandria database", "space_group": "P4/mmm", "cell": {"a": 5.645, "c": 9.628}, "sites": [["Rb", "1a", 0, 0, 0], ["Rb", "4i", 0, 0.5, 0.2624], ["Li", "1b", 0, 0, 0.5], ["O", "2g", 0, 0, 0.3129], ["Te", "1c", 0.5, 0.5, 0]]}}, "notes_on_the_results": {"notes": ["The RbLiO in the mixture lies 6 meV per atom below a measured form, which is in space group Pnma (COD 1539138).", "No moments survive from a start with parallel spins.", "The band gap is direct, at Γ. The valence bands are as high at Z, to within 0.01 eV."], "on_the_method": {"known_error": "On compounds with a large volume per atom in our tests, it missed measured formation enthalpies by 0.06 eV per atom and volumes by 1.7% on average. Its competing phases and elements may have used any of our builds. Put on one zero, their energies agreed within 0.13 meV per atom in nine of ten, but about one magnetic run in fifty ended in another state."}}, "run_times": {"relaxation_and_ground_state": ["The learned potential PET-MAD, first guess at the structure, which DFT may not use (9 atoms): 14 s on 4 vCPUs (AMD EPYC).", "r²SCAN+rVV10 single point, 3 runs (9 atoms): from 5 s (128 k-points) to 13 s (36 k-points) on 4 vCPUs, summing to 24 s.", "r²SCAN+rVV10 relaxation (9 atoms, 64 k-points, 5 steps): 8 s on 4 vCPUs (AMD EPYC).", "r²SCAN+rVV10 single point with band energies, 2 runs (9 atoms, 36 k-points): 5 s (bands at 13 k-points) and 6 s (bands at 43 k-points) on 4 vCPUs (AMD EPYC).", "r²SCAN+rVV10+SOC single point with band energies (9 atoms, 36 k-points, bands at 11 k-points): 6 s on 16 vCPUs (AMD EPYC).", "Together these used 5.4 vCPU-minutes."]}}